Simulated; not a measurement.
{"molecule": "ZnEt2(OH2)", "what": "The cross section and rate for the ionisation of aquadiethylzinc by electrons, with its polarisability, in the gas", "formula": "C4H12OZn", "ligands": {"Et": "ethyl", "OH2": "aqua"}, "about": "Each species is calculated as one molecule in vacuum, in its lowest form found. Molecules are chosen to fill series, and some have never been made.", "series": ["The ions of Zn(OH2)X2, in the gas", "The ions of ZnEt2L (L neutral), in the gas"], "method": {"structure": "The lowest form found of the neutral, a singlet, from starts that the learned potential OrbMol-v2 proposed. It was relaxed in ωB97X-D3(BJ), in PySCF.", "cross_section": "The binary-encounter-Bethe (BEB) model of Kim and Rudd (Phys. Rev. A 50, 3954), a formula with no fitted constant, on the binding and kinetic energies of Hartree–Fock orbitals from PySCF 2.15.1. Those are in def2-TZVP. The level with the largest share (100%) of the orbital that ωB97X-D3(BJ)'s ion lacks is moved to ωB97M-V's vertical ionisation energy, as is any that lies above that, and the others keep Hartree–Fock's energies, which are often too deep. The rates depend strongly on those levels, so they're rougher than the peak. It's the total over all the ions that a collision gives, but leaves out excitation followed by autoionisation. Orbitals of like energies are listed together. Atoms beyond Ne have that basis uncontracted, and SBKJC core potentials, after Huo and Kim (Chem. Phys. Lett. 319, 576). Ionisation from those cores is left out.", "on_G₀W₀'s_levels": "The same sum, on ωB97X-D3(BJ)'s orbitals in that basis, with their binding energies from PySCF's G₀W₀ (density-fitted, by analytic continuation), and with no level moved. Each estimates a band of the photoelectron spectrum, without spin–orbit coupling, though beyond about 20 eV a real band often breaks up into satellites. Levels that DFT puts deeper than 40 eV only keep DFT's energies, and are marked so. A level's make-up is Löwdin's, in the free atoms' orbitals.", "dipole_and_polarisability": "ωB97M-V without its VV10 term, in PySCF, with all electrons in x2c-TZVPPall and diffuse functions. The polarisability is the electronic part alone, from the dipole in small static fields."}, "checks_against_measurements": ["On 13 measured peak cross sections of main-group molecules (etchants, CO2 and halides of Si, Ga, Ge and Sn), BEB on Hartree–Fock's levels is off by a mean of 1.54 Å² (20.6%), and it misses the limits that were set beforehand (20% in values, 50% in their differences, and 85% of those with the right sign). Its mean signed error is -9.8%, and its largest is 3.71 Å². Its differences between related molecules are 38% off, and 10 of the 11 that are clearly not zero have the right sign. On those 13, BEB on G₀W₀'s levels is off by 22.7%, and misses the limits too. On 7 more (alcohols, oxides of nitrogen and C2H2), which are too few to judge, the two are off by 12.5% and 20.6%, or 16.1% and 19.5% with a rough value for SiMe4.", "The rates, and the cross sections away from the peak, aren't checked.", "On 240 measured photoelectron bands up to 20 eV, of 50 small closed-shell molecules with no metal (matched in order), G₀W₀ is off by a mean of 0.24 eV (1.6%) and at most 1.0 eV, which passes the limit of 3% that was set beforehand. On 58 measured first bands of closed shells, many with heavy atoms, G₀W₀ is off by a mean of 0.15 eV (1.3%) and at most 0.5 eV, which passes the limit of 3% that was set beforehand. Radicals' aren't checked.", "On 16 measured polarisabilities (of hydrides, halides, three metallocenes and OsO4), ωB97M-V is off by a mean of 0.31 Å³ (3.6%), which passes the limit of 6% that was set beforehand, as do its trends. It had no case like this one, so this counts as unchecked."], "vertical_ionisation_energy_eV": {"ωB97M-V": 8.3, "PBE0-D3(BJ)": 7.99, "r²SCAN-D4": 7.86, "B2GP-PLYP-D3(BJ)": 8.18, "CCSD(T)": 8.31}, "Hartree–Fock_orbitals_[binding_eV,kinetic_eV,electrons]": [[8.8, 32.8, 2, "moved to the ionisation energy"], [10.3, 37.0, 2], [12.5, 28.8, 4], [13.0, 35.6, 2], [13.2, 31.5, 2], [14.7, 45.1, 2], [14.9, 26.6, 2], [15.3, 44.1, 2], [15.6, 28.8, 4], [17.2, 62.8, 2], [19.8, 245.9, 2], [20.3, 290.4, 6], [20.5, 293.1, 2], [20.6, 53.4, 2], [21.8, 50.4, 2], [22.1, 66.7, 2], [26.8, 35.0, 4], [37.8, 71.4, 2], [104.9, 151.2, 6], [157.2, 79.2, 2], [304.5, 436.0, 8], [560.6, 794.4, 2]], "BEB_cross_section_Å²": {"10 eV": 0.35, "12 eV": 0.945, "15 eV": 2.44, "20 eV": 5.92, "30 eV": 11.2, "50 eV": 15.6, "70 eV": 16.7, "100 eV": 16.4, "200 eV": 13.4, "500 eV": 8.22, "1000 eV": 5.12}, "its_peak": {"eV": 78, "Å²": 16.7}, "BEB_rate_coefficient_for_Maxwellian_electrons_m³_per_s": {"kT = 2 eV": {"value": 5.4e-16, "with_the_methods'_highest_and_lowest_ionisation_energies": [5.4e-16, 6.7e-16]}, "kT = 3 eV": {"value": 3.7e-15, "with_the_methods'_highest_and_lowest_ionisation_energies": [3.7e-15, 4.2e-15]}, "kT = 5 eV": {"value": 2.2e-14, "with_the_methods'_highest_and_lowest_ionisation_energies": [2.2e-14, 2.4e-14]}, "kT = 10 eV": {"value": 1.1e-13, "with_the_methods'_highest_and_lowest_ionisation_energies": [1.1e-13, 1.2e-13]}}, "on_G₀W₀'s_levels": {"G₀W₀_levels_[binding_eV,kinetic_eV,electrons,make-up]": [[8.4, 34.4, 2, "80% C 2p"], [9.9, 47.7, 2, "50% C 2p, 24% Zn 4s"], [11.8, 36.8, 2, "49% C 2p, 47% H 1s"], [12.0, 28.6, 2, "51% C 2p, 47% H 1s"], [12.2, 45.9, 2, "72% C 2p, 21% H 1s"], [12.5, 32.4, 2, "77% C 2p"], [13.2, 63.5, 2, "79% O 2p"], [14.1, 38.5, 2, "58% C 2p, 28% H 1s"], [14.1, 52.8, 2, "48% C 2p, 24% H 1s"], [14.5, 63.0, 2, "54% C 2p, 29% H 1s"], [14.7, 27.6, 2, "61% C 2p, 31% H 1s"], [15.3, 132.8, 2, "44% O 2p, 31% Zn 3d"], [15.6, 245.4, 2, "81% Zn 3d"], [15.7, 279.7, 6, "92% Zn 3d"], [16.2, 215.3, 2, "67% Zn 3d, 28% O 2p"], [19.5, 48.5, 2, "61% O 2p, 29% H 1s"], [19.6, 37.3, 2, "36% H 1s, 35% C 2s"], [19.6, 40.9, 2, "38% C 2s, 34% H 1s"], [23.4, 35.4, 4, "60% C 2s, 31% H 1s"], [33.1, 71.8, 2, "70% O 2s, 26% H 1s"], [89.3, 150.6, 6, "100% Zn 3p", "DFT's"], [136.6, 78.8, 2, "99% Zn 3s", "DFT's"], [278.8, 435.6, 8, "99% C 1s", "DFT's"], [524.0, 793.8, 2, "100% O 1s", "DFT's"]], "BEB_cross_section_Å²": {"10 eV": 0.318, "12 eV": 0.925, "15 eV": 2.8, "20 eV": 6.57, "30 eV": 12.2, "50 eV": 16.9, "70 eV": 18.1, "100 eV": 17.9, "200 eV": 14.8, "500 eV": 9.15, "1000 eV": 5.72}, "its_peak": {"eV": 79, "Å²": 18.1}, "BEB_rate_coefficient_for_Maxwellian_electrons_m³_per_s": {"kT = 2 eV": 5.6e-16, "kT = 3 eV": 4.1e-15, "kT = 5 eV": 2.5e-14, "kT = 10 eV": 1.2e-13}, "agreement": "Its first level, at 8.43 eV, is 1% above ωB97M-V's vertical ionisation energy. Its peak is 8% above that on Hartree–Fock's levels, and its rate at kT = 3 eV is 9% above theirs."}, "in_ωB97M-V": {"dipole_moment_D": 2.55, "mean_polarisability_Å³": 12.9}, "atoms_in_ωB97X-D3(BJ)_Å": "Zn 0.000 0.000 0.000; C 1.961 0.048 -2.256; C 1.609 0.693 -0.907; H 2.881 0.464 -2.703; H 2.130 -1.041 -2.160; H 1.159 0.194 -3.001; H 1.488 1.784 -1.047; H 2.466 0.592 -0.217; C -2.376 -1.558 0.928; C -1.412 -0.425 1.310; H -3.130 -1.762 1.710; H -2.938 -1.324 0.007; H -1.844 -2.512 0.758; H -0.929 -0.665 2.275; H -1.993 0.495 1.508; O -0.809 -1.337 -1.783; H -1.337 -2.101 -1.518; H -0.135 -1.659 -2.395", "run_times": ["ωB97X-D3(BJ) relaxations of a neutral species, with its vibrations, and its single points in four functionals and with spin–orbit coupling, and its ions at that structure, its Hartree–Fock orbitals and its dipole in small fields, in PySCF (18 atoms): 682 s on 8 vCPUs (AMD EPYC).", "ωB97X-D3(BJ) single points of a neutral and its cation, with the neutral's Hartree–Fock orbitals and G0W0 levels, in PySCF (18 atoms): 117 s on 4 vCPUs (Intel Xeon)."]}